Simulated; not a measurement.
{"formula": "Y2GeTe", "space_group": "R3m", "property": "relaxed structure and formation energy", "method": {"name": "r²SCAN+rVV10", "program": "dft"}, "notes": ["A learned potential took the relaxation's first steps, and DFT finished it. No distortion of lower symmetry was looked for, except any that an order of spins or orbitals brings, so the crystal may be unstable against one.", "The values with spin–orbit coupling rest on a further run, with no atom moved. All the others leave it out.", "The hull is built from a list of measured and predicted phases of these elements, in the same method. Most of those were relaxed by a learned potential and then loosely by DFT, which in a few left the potential's cell as it was.", "In our tests the cohesive energies of 22 transition metals missed by 0.4 eV per atom on average, and a compound carries its elements' errors in proportion.", "A label such as Y1 counts that element's sites, in the structure's order.", "The formation energy is relative to hcp Y (ferromagnetic in r²SCAN+rVV10, unlike the real metal; the moments lower that metal by about 40 meV per Y atom), diamond Ge and trigonal Te."], "caution": "Some of these results are doubtful; see the notes after them.", "values": {"formation_energy_eV_per_atom": -1.349, "energy_above_hull_meV_per_atom": 81, "cohesive_energy_eV_per_atom": 5.16, "band_gap_eV": 0.0, "states_at_fermi_level_per_eV_per_atom": 0.07, "unenhanced_sommerfeld_coefficient_mJ_per_K2_per_mol_of_atoms": 0.16, "density_g_per_cm3": 5.66, "volume_Å3_per_atom": 27.74, "magnetic_order": "none", "formation_energy_with_spin_orbit_eV_per_atom": -1.345, "band_gap_with_spin_orbit_eV": 0.0, "states_at_fermi_level_with_spin_orbit_per_eV_per_atom": 0.08, "dimensions_of_bonding": 3, "is_polar": true, "nearest_neighbours_Å": {"Y–Ge": 2.87, "Y–Te": 3.17}, "neighbours": {"Y1": "3 Ge at 2.90 Å and 3 Te at 3.21 Å", "Y2": "3 Ge at 2.87 Å and 3 Te at 3.17 Å", "Ge": "6 Y (3 at 2.87 and 3 at 2.90 Å) [octahedron, angles 87 to 94°]", "Te": "6 Y (3 at 3.17 and 3 at 3.21 Å) [TeY₆ trigonal prism]"}, "shortest_distances_of_other_pairs_Å": {"Y–Y": 3.95}, "lowest_mixture_of_other_formulas": [{"formula": "Y8Ge3Te5", "space_group": "R-3m", "share_of_atoms": 0.8, "formation_energy_eV_per_atom": -1.502, "structure_is_by_analogy": true}, {"formula": "YGe", "space_group": "Cmcm", "share_of_atoms": 0.2, "formation_energy_eV_per_atom": -1.006, "structure_is_from": "the Materials Project"}], "energy_above_that_mixture_meV_per_atom": 54}, "structure": {"cell": {"a": 4.196, "c": 21.834}, "sites": [["Y", "3a", 0, 0, 0], ["Y", "3a", 0, 0, 0.1902], ["Ge", "3a", 0, 0, 0.5936], ["Te", "3a", 0, 0, 0.7631]], "relaxed_in": "r²SCAN+rVV10", "before_relaxation": {"source": "a calculated one from the Alexandria database", "space_group": "R3m", "cell": {"a": 4.23, "c": 21.81}, "sites": [["Y", "3a", 0, 0, 0], ["Y", "3a", 0, 0, 0.1898], ["Ge", "3a", 0, 0, 0.5934], ["Te", "3a", 0, 0, 0.7628]]}}, "notes_on_the_results": {"notes": ["The states at the Fermi level are averaged over about 0.1 eV. Its bands overlap so little that this average may be what gives it most of them, so they and the Sommerfeld coefficient are only rough.", "Through its 3 Te, each Y shares a face with 1 Y, and corners with 12 Y (Y–Te–Y 82 to 135°). That count leaves out Ge.", "The crystal lies 81 meV per atom above another structure of this formula, one from Alexandria in space group R-3m. That structure has a formation energy of −1.430 eV per atom and 27.5 Å³ per atom, and is listed with 4 atoms in its primitive cell. On its own mesh of k-points, that structure's gap is zero in r²SCAN+rVV10.", "No lower state came from starting with parallel spins.", "It has no gap, as the valence and conduction bands overlap, by at least 0.14 eV.", "With spin–orbit coupling it has no gap, as the valence and conduction bands overlap by at least 0.17 eV. Without it there is none, as they overlap by at least 0.14 eV. The two overlaps come from different k-points, so a change in them needn't all be the coupling's.", "Its bands, in r²SCAN+rVV10, touch or overlap only slightly, and that functional can close a real gap."], "on_the_method": {"known_error": "On compounds with a large volume per atom in our tests, it missed measured formation enthalpies by 0.06 eV per atom and volumes by 1.7% on average. Its competing phases and elements may have used any of our builds. Put on one zero, their energies agreed within 0.13 meV per atom in nine of ten, but about one magnetic run in fifty ended in another state."}}, "run_times": {"relaxation_and_ground_state": ["The learned potential PET-MAD, first guess at the structure, which DFT may not use (4 atoms): 13 s on 4 vCPUs (AMD EPYC).", "r²SCAN+rVV10 single point, 4 runs (4 atoms): from 8 s (338 k-points, light settings) to 17 s (338 k-points, spin-polarised, light settings) on 4 vCPUs (Intel Xeon), summing to 50 s.", "r²SCAN+rVV10 relaxation (4 atoms, 392 k-points, 5 steps): 17 s on 4 vCPUs (Intel Xeon).", "r²SCAN+rVV10 relaxation (4 atoms, 2,048 k-points, 4 steps): 15 s on 16 vCPUs (Intel Xeon).", "r²SCAN+rVV10 single point with band energies, 2 runs (4 atoms, 500 k-points): 12 s (bands at 16 k-points) and 29 s (bands at 213 k-points) on 4 vCPUs (Intel Xeon).", "r²SCAN+rVV10 single point with band energies (4 atoms, 500 k-points, bands at 663 k-points): 14 s on 16 vCPUs (Intel Xeon).", "r²SCAN+rVV10 single point with density of states (4 atoms, 1,372 k-points): 36 s on 4 vCPUs (Intel Xeon).", "r²SCAN+rVV10+SOC single point with density of states (4 atoms, 1,372 k-points): 36 s on 16 vCPUs (Intel Xeon).", "r²SCAN+rVV10+SOC single point with band energies (4 atoms, 1,372 k-points, bands at 9 k-points): 38 s on 16 vCPUs (Intel Xeon).", "Together these used 38 vCPU-minutes."]}}